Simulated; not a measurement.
{"formula": "Zn2SnSiN4", "space_group": "Pmn2_1", "property": "point defect", "of": {"defect": "Sn on Zn's site"}, "method": {"name": "DD-RSH-CAM supercell at one k-point, with the atoms held where r²SCAN left them after a search in PBEsol, and corrected for its size", "program": "VASP 6.6.1, with our DFT code for the band gap and the permittivities, and pydefect 0.10.1 for the correction"}, "notes": ["Charges from +2 to 0 were calculated, in a supercell of 64 atoms whose images lie 10.0 Å apart. There, at one mean-value k-point, away from Γ, VASP relaxed twelve defect structures with PBEsol, and then, with r²SCAN, the best at each charge that the defect held. A relaxation stops, often at its first step in the second functional, once it is predicted to gain under 4 meV more in the first or 8 meV in the second, and that gain is counted. One that runs out of steps may have up to 50 meV left. The size correction (after Kumagai and Oba) uses a static permittivity of 9.6 to 11.1 by axis.", "VASP then ran DD-RSH-CAM on three of the defect's structures and on the perfect cell, with the atoms held. Those are the states that were stable in r²SCAN or might become so, and the hybrid hasn't tested any other charge. The valence-band top is the perfect cell's highest level, moved by r²SCAN's step from its k-point to the true top, and the gap of 3.0 eV is DD-RSH-CAM's by our DFT code. These values leave out spin–orbit coupling, which hardly changes the ground state's gap. DD-RSH-CAM's share of exact exchange falls from 100% at short range to 18% at long range, which is the inverse of the crystal's electronic permittivity, and is half way between at 0.3 Å.", "Only the nearest neighbours are listed, so longer bonds may be left out.", "The remaining notes are on the crystal's structure and ground state.", "The gap in r²SCAN is typically 20 to 30% too narrow, by our tests."], "caution": "Some of these results are doubtful; see the notes after them.", "structure": {"cell": {"a": 6.348, "b": 5.623, "c": 5.256}, "sites": [["Zn", "4b", 0.2486, 0.1654, 0], ["Sn", "2a", 0, 0.347, 0.5001], ["Si", "2a", 0, 0.6733, 0.0013], ["N", "2a", 0, 0.3771, 0.8934], ["N", "2a", 0, 0.6765, 0.3331], ["N", "4b", 0.2246, 0.8224, 0.8881]], "relaxed_in": "r²SCAN", "starting_structure": "a calculated one from the Alexandria database"}, "values": {"host_band_gap_eV": 3.01, "stable_charges": null, "transition_levels": [{"charges": "+2/0", "above_valence_band_eV": null, "below_conduction_band_eV": null}]}, "ground_state": {"method": "r²SCAN", "program": "our DFT code", "energy_above_hull_meV_per_atom": 21, "magnetic_order": "none"}, "notes_on_the_results": {"notes": ["A carrier that is widely spread in r²SCAN isn't shown to be localised in the hybrid. In so small a cell its exchange with itself and the size correction then make its level too deep, so that isn't settled.", "As the Fermi level rises through the gap, the defect's charge seems to go from +2 to 0. (+2/0) isn't settled, and came out 2.95 eV above the valence-band top and 0.06 eV below the conduction-band bottom. It takes more than one electron at once, but there the charge +1 lies 0.02 eV higher, so near that a negative U isn't shown. No negative state was found to be stable in the gap.", "Counting from the valence-band top, the study from r²SCAN's energies, in HSE06's gap of 2.6 eV, has (+2/+1) not settled; (+1/0) not settled. Not all of that study's levels are settled.", "At a charge of +2, it has 4 N at 2.04 to 2.07 Å, where Zn had 4 N at 2.02 to 2.05 Å. At a charge of 0, it has 4 N at 2.12 to 2.22 Å, where Zn had 4 N at 2.02 to 2.05 Å, and lies 0.3 Å off the site.", "No run was made at a negative charge, since the search stops where PBEsol shows no level of the defect's own for more electrons, so such a state isn't ruled out."], "on_the_method": {"known_error": "This sort of defect wasn't checked systematically, but donors' levels deeper than 0.1 eV were 0.4 eV from measured ones on average, and anion vacancies' 0.2 eV."}}, "run_times": {"this_property": ["Our DFT code, r²SCAN DFPT permittivity and Born charges with their ground state (16 atoms, 96 k-points, further k-points of its own for the field's response): 44 s on 16 vCPUs (AMD EPYC).", "Our DFT code, RPA@r²SCAN dielectric matrix at one q-point with its ground state (16 atoms, 2 k-points, 783 empty bands, 150 eV screening cutoff): 11 s on 16 vCPUs (Intel Xeon).", "Our DFT code, DD-RSH-CAM single point (16 atoms, 54 k-points): 57 s on 16 vCPUs (Intel Xeon).", "Our DFT code, r²SCAN single point (16 atoms, 48 k-points): 18 s on 4 vCPUs (Intel Xeon Platinum 8124M).", "Our DFT code, HSE06 single point (16 atoms, 54 k-points): 41 s on 16 vCPUs (AMD EPYC).", "Our DFT code, r²SCAN single point with band energies (16 atoms, 108 k-points, bands at 4 k-points): 18 s on 4 vCPUs (AMD EPYC).", "Our DFT code, r²SCAN DFPT Γ-point phonons, permittivity and Born charges with their ground state (16 atoms, 96 k-points, further k-points of its own for the field's response): 69 s on 16 vCPUs (AMD EPYC).", "pydefect, finite-size charge corrections, 14 runs: 2 to 3 s each on 4 vCPUs, summing to 30 s.", "Its runs, timed or not, include those on the perfect crystal, and the semilocal search for the defect's structures."]}}